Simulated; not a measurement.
{"formula": "BiRhTeO6", "space_group": "P-31c", "property": "Bader charges", "method": {"name": "r²SCAN, with Bader's analysis of the density", "program": "our DFT code", "known_error": "In our tests on over 100 crystals, our DFT code's and VASP's mean charges of an element differed by 0.01 e in the median, and by about 0.3 e at most, in perchlorates, where our DFT code's match a calculation with all the electrons."}, "notes": ["A Bader charge is not an oxidation state: in a salt it's usually smaller, and in an alloy it also counts how the atoms share the space.", "Our own script averages the atoms' charges, and gives any maximum of the density on a bond between two like atoms of a non-metal or metalloid to those atoms.", "The values leave out spin–orbit coupling.", "The remaining notes are on the crystal's structure and ground state.", "In our tests on compounds of Rh, Ir, Pd, Pt or Au with oxygen or a halogen, the gap in r²SCAN was typically 30 to 50% narrower than HSE06's, which may itself be too wide.", "With spin–orbit coupling a gap in r²SCAN is usually too narrow, so it needn't be nearer the real one than the gap without."], "structure": {"cell": {"a": 5.24, "c": 9.946}, "sites": [["Bi", "2b", 0, 0, 0], ["Rh", "2c", "1/3", "2/3", 0.25], ["Te", "2d", "2/3", "1/3", 0.25], ["O", "12i", 0.012, 0.3706, 0.6414]], "relaxed_in": "r²SCAN", "starting_structure": "a calculated one from the Alexandria database"}, "values": {"mean_charges_e": {"Bi": 2.13, "Rh": 1.42, "Te": 3.33, "O": -1.15}, "mean_basin_volumes_Å3": {"Bi": 17.8, "Rh": 11.9, "Te": 8.9, "O": 13.3}}, "ground_state": {"method": "r²SCAN", "program": "our DFT code", "energy_above_hull_meV_per_atom": 0, "magnetic_order": "none"}, "run_times": {"this_property": ["Our DFT code, r²SCAN single point with Bader charges (18 atoms, 196 k-points): 24 s on 4 vCPUs (AMD EPYC)."]}}